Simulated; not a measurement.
{"formula": "CuCoGaF6", "space_group": "P-31c", "property": "electric field gradients and quadrupole couplings", "method": {"name": "r²SCAN+U (U = 2.3 eV on Co)", "program": "dft", "known_error": "In our tests on 74 crystals, none a known magnet or with a U, 83 quadrupole couplings lay typically 10% from the measured ones, but small ones can be far off, and in four salts with nearly degenerate d orbitals Fe's Mössbauer splittings were mostly 1.6 to 3 times too large."}, "notes": ["The gradients are for atoms at rest. Vzz is the tensor's principal value of largest size. A coupling is the size of eQVzz/h, for the isotope's tabulated quadrupole moment Q (Stone, IAEA, INDC(NDS)-0833, 2021).", "The gradients are those of the magnetic state, whose order, uneven filling of the orbitals or slight distortion can give a site a gradient or an asymmetry that the structure's symmetry forbids. Where it makes a site's atoms differ, the largest is given. An NQR line leaves out the hyperfine field of that order, which would split it.", "The remaining notes are on the crystal's structure and ground state.", "In our tests on five chlorides and bromides, the gap in r²SCAN with a U was up to 1.5 eV too narrow. We have tested no fluoride, whose gap may be several eV too narrow.", "r²SCAN+U can choose the wrong magnetic order, or give one to a crystal that really has none."], "caution": "The crystal's structure or ground state is in some doubt; see the notes after the results.", "structure": {"cell": {"a": 5.223, "c": 9.13}, "sites": [["Cu", "2b", 0, 0, 0], ["Co", "2c", "1/3", "2/3", 0.25], ["Ga", "2d", "2/3", "1/3", 0.25], ["F", "12i", 0.0212, 0.3667, 0.637]], "relaxed_in": "r²SCAN+U (U = 2.3 eV on Co)", "starting_structure": "a calculated one from the Alexandria database"}, "values": {"sites": {"Cu": {"Vzz_1e21_V_per_m2": 0.156, "asymmetry": 0.0, "Vzz_axis": "along c", "isotope": "63Cu", "quadrupole_coupling_size_MHz": 0.83, "highest_NQR_line_MHz": 0.415}, "Co": {"Vzz_1e21_V_per_m2": 9.54, "asymmetry": 0.0, "isotope": "59Co", "quadrupole_coupling_size_MHz": 96.9, "highest_NQR_line_MHz": 20.8}, "Ga": {"Vzz_1e21_V_per_m2": 1.98, "asymmetry": 0.0, "isotope": "69Ga", "quadrupole_coupling_size_MHz": 8.2, "highest_NQR_line_MHz": 4.1}, "F": {"Vzz_1e21_V_per_m2": -8.68, "asymmetry": 0.69}}}, "ground_state": {"method": "r²SCAN+U", "program": "dft", "energy_above_hull_meV_per_atom": 122, "magnetic_order": "antiferromagnetic", "kind_of_order_is_decided_in_this_method": false}, "notes_on_the_results": {"notes": ["By Löwdin's projections, Cu's d orbitals hold 9.95 electrons, and dxy + dx²−y² − (dxz + dyz)/2 − dz² is −0.01, with z along the axis of Vzz. These counts move charge from anions to cations, so they compare only between sites with like neighbours, and to about 0.03 electron. A positive imbalance makes Vzz more positive, but uneven p orbitals, which aren't counted, often outweigh it.", "The remaining notes are on the crystal's structure and ground state.", "The magnetic order is undecided, since the lowest states are too close to rank with confidence.", "The electrons with a U may settle in several states, and this is the lowest that a search found in this cell."]}, "run_times": {"this_property": ["r²SCAN+U single point with electric field gradients (18 atoms, 196 k-points, spin-polarised): 24 s on 16 vCPUs (AMD EPYC).", "r²SCAN+U single point (18 atoms, 196 k-points, spin-polarised): 28 s on 16 vCPUs (AMD EPYC).", "Together these used 14 vCPU-minutes."]}}